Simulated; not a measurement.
{"formula": "Cs4BaCa3F12", "space_group": "Im-3m", "property": "electric field gradients and quadrupole couplings", "method": {"name": "r²SCAN", "program": "dft", "known_error": "In our tests on 74 crystals, 83 quadrupole couplings of various elements lay typically 10% from the measured ones, and within 25% four times in five, though small ones can be far off."}, "notes": ["The gradients are for atoms at rest. Vzz is the tensor's principal value of largest size. A coupling is the size of eQVzz/h, for the isotope's tabulated quadrupole moment Q (Stone, IAEA, INDC(NDS)-0833, 2021). A site's number counts its element's sites in the structure's order.", "The remaining notes are on the crystal's structure and ground state.", "The gap of a halide in r²SCAN is typically 25 to 35% too narrow, by our tests."], "structure": {"cell": {"a": 9.308}, "sites": [["Cs", "8c", 0.25, 0.25, 0.25], ["Ba", "2a", 0, 0, 0], ["Ca", "6b", 0, 0.5, 0.5], ["F", "12d", 0.25, 0, 0.5], ["F", "12e", 0.2668, 0, 0]], "relaxed_in": "r²SCAN", "starting_structure": "a calculated one from the Alexandria database"}, "values": {"sites": {"Cs": {"Vzz_1e21_V_per_m2": 4.62, "asymmetry": 0.0, "isotope": "133Cs", "quadrupole_coupling_size_MHz": 0.383, "highest_NQR_line_MHz": 0.082}, "Ba": {"Vzz_1e21_V_per_m2": 0.0}, "Ca": {"Vzz_1e21_V_per_m2": -3.41, "asymmetry": 0.0, "Vzz_axis": "along ⟨100⟩ (towards a neighbouring F)", "isotope": "43Ca", "quadrupole_coupling_size_MHz": 3.36, "highest_NQR_line_MHz": 0.721}, "F1": {"Vzz_1e21_V_per_m2": 1.55, "asymmetry": 0.0}, "F2": {"Vzz_1e21_V_per_m2": -1.02, "asymmetry": 0.0}}}, "ground_state": {"method": "r²SCAN", "program": "dft", "energy_above_hull_meV_per_atom": 38, "magnetic_order": "none"}, "notes_on_the_results": {"notes": ["Among the atoms of Ca, Vzz lies along 3 different directions."]}, "run_times": {"this_property": ["r²SCAN single point with electric field gradients (20 atoms, 5×5×5 k-mesh): 18 s on 4 vCPUs (Intel Xeon)."]}}